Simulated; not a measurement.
{"step": "CH3NC(CH2)O* → CH3NC(CH)O* + H*", "face": "Ru(10-11)", "about": "Part of a network of reactions for the thermal atomic layer deposition of Ru on itself. The slab was cut from the crystal at rev-vdW-DF2's lattice (a = 2.711, c = 4.276 Å), and is 6.5 Å thick, with its lowest 50% of atoms held. In rev-vdW-DF2 its surface energy is 10% above that of the lowest face that was tried, (0001). In rev-vdW-DF2's tests of this slab with Cl, CO and an adatom, a finer k-mesh than the energies' moved an energy of adsorption by up to 0.02 eV (1.0%), a wider cell (where the site was the same) by 0.008 eV (0.4%), and more held layers by 0.09 eV (4.8%), where the percentages are of those energies' mean size.", "method": "Plane-wave PAW DFT in our DFT code. rev-vdW-DF2 made the structures and vibrations, from starts that learned potentials proposed, and r²SCAN+rVV10, optB88-vdW and RPBE are single points on those structures. optB88-vdW is close kin to rev-vdW-DF2, so their agreement shows little, and RPBE has no dispersion, so it binds large fragments too weakly. A star marks what is adsorbed. Each fragment is alone in its cell on a clean face, where a film that grows is crowded and rough. Energies are electronic, with no zero-point energy unless they say so. The slab is Ru56, with its lowest 28 atoms held, in a cell of 0.93 nm² by 22.5 Å, with a dipole correction. Its k-mesh is 2×2 shifted for structures and 3×3 for energies, which are extrapolated from a Gaussian smearing of 0.2 eV. Each energy had a search for lower electronic states. rev-vdW-DF2's also tested for a magnet, and the other methods have spin only where it found one. Wavenumbers are with the slab held still, so by the reduced mass the stretch of a bond to one of its atoms is too low, by up to about half where that atom is much the lighter. Reactants and products are each at their lowest found, and apart, from runs that aren't among those timed here. Atoms count as bonded within 1.22 times the sum of their covalent radii plus 0.1 Å, and hollows of different stacking aren't told apart.", "search": "The learned potential PET-MAD began 18 scans and 40 guesses with the bonds half made, and refined the lowest, which it also tried at 24 other places. Another learned potential climbed from 32 copies of the lowest tops. DFT tried 2 of the lowest paths, and a lower one may exist. Moves between sites and conformers are taken to be faster than the step. One calculator jumped between all these structures, which is the likely cause of any warning on its trajectory's energy.", "known_errors": ["Against 15 barriers of small molecules on Ru, Rh, Ir and NiAl, derived from measurements (three are those of functionals that match molecular beams, one of them RPBE), the mean absolute error was 0.41 eV (46% of the mean size) in rev-vdW-DF2, 0.50 (55%) in r²SCAN+rVV10, 0.35 (39%) in optB88-vdW and 0.16 (18%) in RPBE. On average rev-vdW-DF2 put the 7 from the gas 0.56 eV (77%) too low, the 5 splittings on the surface 0.29 eV (31%) too low and the 3 recombinations 0.28 eV (22%) too high. In rev-vdW-DF2, 29 differences between them of over 0.2 eV (0.87 on average) were 58% off, and 86% had the right sign. So rev-vdW-DF2 missed our pass mark (0.2 eV and 25%, with differences under 50% off and 85% right in sign). RPBE met it. Trends between faces are barely tested. No measured case had a halogen, a precursor or a large ligand, or was on Mo or a silicide.", "A random 162 steps were searched again on PET-MAD alone, about three times as hard and from another seed. In rev-vdW-DF2 its top was over 0.1 eV lower (about 14% of a typical barrier) in 24, and that much higher in 11. Only 10 of the lower ones were converged saddles that lead to the products, and those were at most 0.5 eV lower.", "As a test of the program alone, VASP made r²SCAN+rVV10 single points on the same structures for 1099 steps of smaller fragments without spin. Its barriers differed from our DFT code's by a mean 0.004 eV (0.6% of their mean size), and by at most 0.03."], "outcome": "The top is a saddle that was converged on DFT's forces, with a negative curvature along its mode. DFT relaxations from its two sides gave the structures before and after it. Those could stop at 0.05 eV/Å, so either may be a shelf and no true minimum.", "top_above_the_reactants_eV": {"rev-vdW-DF2": 0.52, "r²SCAN+rVV10": 0.54, "optB88-vdW": 0.54, "RPBE": 0.38, "range": "0.16 eV, 32% of their mean size (0.02 eV without RPBE)"}, "reaction_energy_eV": {"rev-vdW-DF2": -0.14, "r²SCAN+rVV10": -0.16, "optB88-vdW": -0.12, "RPBE": -0.26, "range": "0.14 eV, 82% of their mean size (0.04 eV without RPBE)", "signs": "agree"}, "rates": {"about": "By transition-state theory, at kT/h over the highest in free energy of the top and the two sides, with no tunnelling, diffusion or count of equivalent paths. Where two fragments meet, a constant is per site, and is to be multiplied by both coverages. The adsorbate's atoms vibrate harmonically on a rigid slab, with imaginary modes and those under 50 cm⁻¹ raised to that, which understates the entropy of what is loosely bound.", "°C": [200, 300, 400], "forward": {"rev-vdW-DF2_zero_point_change_to_the_top_eV": -0.13, "rev-vdW-DF2_prefactor_over_the_top_at_300_°C_per_s": "1.6e+13", "log10_rate_constant_per_s": {"rev-vdW-DF2": [9.0, 9.8, 10.3], "r²SCAN+rVV10": [8.7, 9.6, 10.1], "optB88-vdW": [8.8, 9.6, 10.2], "RPBE": [10.4, 10.9, 11.3], "range": [1.7, 1.3, 1.2], "range_without_RPBE": [0.3, 0.2, 0.2]}}, "backward": {"rev-vdW-DF2_zero_point_change_to_the_top_eV": -0.01, "rev-vdW-DF2_prefactor_over_the_top_at_300_°C_per_s": "1.2e+13", "log10_rate_constant_per_s": {"rev-vdW-DF2": [6.1, 7.4, 8.3], "r²SCAN+rVV10": [5.6, 7.0, 7.9], "optB88-vdW": [6.1, 7.3, 8.2], "RPBE": [6.2, 7.5, 8.3], "range": [0.6, 0.5, 0.4], "range_without_RPBE": [0.5, 0.4, 0.4]}}}, "in_rev-vdW-DF2": {"apart": {"CH3NC(CH2)O*": "C to 1 Ru; C to 2 Ru; O to 1 Ru; N to 2 Ru", "CH3NC(CH)O*": "C to 2 Ru; N to 2 Ru", "H*": "H to 3 Ru"}, "along_the_path": {"before": {"eV_against_the_top_on_the_structures_mesh": -0.18, "parting_C1–H3_Å": 1.19, "bonded": "C to 2 Ru; H to 1 Ru; N to 2 Ru"}, "top": {"eV_against_the_top_on_the_structures_mesh": 0.0, "parting_C1–H3_Å": 1.57, "bonded": "C to 2 Ru; H to 1 Ru; N to 2 Ru"}, "after": {"eV_against_the_top_on_the_structures_mesh": -0.58, "parting_C1–H3_Å": 2.69, "bonded": "C to 2 Ru; H to 3 Ru; N to 2 Ru"}}, "at_the_top": {"bonds_to_the_slab_Å": {"C1–Ru(s)": [2.09, 2.15], "H3–Ru(s)": [1.67], "N6–Ru(s)": [2.12, 2.13]}, "own_bonds_Å": {"C1–C4": 1.49, "C4–O5": 1.22, "C4–N6": 1.44, "N6–C7": 1.48}, "bader_charge_e": -0.74, "bader_charges_e": {"C1": -0.32, "C4": 1.25, "O5": -1.09, "N6": -0.99, "C7": 0.3}, "work_function_eV": {"clean": 5.2, "with_it": 5.39}, "d_band_centre_of_the_bonded_atoms_when_clean_eV": -1.38, "largest_move_of_a_slab_atom_Å": 0.11, "wavenumbers_cm-1": "832i 59 116 140 235 260 310 325 353 372 436 567 677 728 799 947 1005 1075 1102 1116 1166 1364 1384 1412 1643 1806 2832 2965 2978 3007", "structure_Å": "C1 0.00 0.00 1.56; H2 -0.08 0.83 2.27; H3 1.55 0.25 1.41; C4 -0.02 -1.28 2.33; O5 -0.07 -1.30 3.55; N6 0.04 -2.51 1.58; C7 0.11 -3.66 2.50; H8 -0.76 -3.68 3.17; H9 0.15 -4.59 1.90; H10 1.03 -3.60 3.11; Ru(s) 1.20 0.18 -0.21; Ru(s) -1.48 0.20 0.10; Ru(s) 1.16 -2.54 -0.22; Ru(s) -1.49 -2.55 0.11"}}, "run_times": ["a search for a fragment's poses with the learned potential PET-MAD (66 atoms): 347 s on 16 vCPUs (AMD EPYC).", "a search for a step's saddles with the learned potential PET-MAD (66 atoms): 691 s on 16 vCPUs (Intel Xeon).", "rev-vdW-DF2 search for a saddle and its ends in our DFT code, with the learned potential PET-MAD choosing the steps (66 atoms): 1,189 s on 16 vCPUs (Intel Xeon).", "rev-vdW-DF2 relaxation of a slab in our DFT code (56 atoms): 27 s on 16 vCPUs (AMD EPYC).", "rev-vdW-DF2 single point on a slab in our DFT code, with a search for lower electronic states, 3 runs (56 to 66 atoms): 19 to 725 s each on 16 vCPUs (AMD EPYC, Intel Xeon).", "r²SCAN+rVV10 single point on a slab in our DFT code, with a search for lower electronic states, 2 runs (56 to 66 atoms): 134 to 152 s each on 16 vCPUs (AMD EPYC).", "optB88-vdW single point on a slab in our DFT code, with a search for lower electronic states, 2 runs (56 to 66 atoms): 45 to 134 s each on 16 vCPUs (AMD EPYC, Intel Xeon).", "RPBE single point on a slab in our DFT code, with a search for lower electronic states, 2 runs (56 to 66 atoms): 65 to 115 s each on 16 vCPUs (Intel Xeon).", "searches for saddles and their ends with a learned potential, and not DFT (66 atoms): 18 s on one shared H100.", "rev-vdW-DF2 force constants of an adsorbate by finite differences in our DFT code, 2 runs (66 atoms): 417 to 691 s each on 16 vCPUs (AMD EPYC, Intel Xeon)."]}